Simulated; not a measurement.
{"formula": "K2GeAs2", "space_group": "Ibam", "property": "point defect", "of": {"defect": "Ni on Ge's site"}, "method": {"name": "r²SCAN+rVV10 supercell at one k-point, searched from several starting structures in PBEsol, corrected for its size, and set against HSE06's band edges", "program": "VASP 6.6.1, with our DFT code for the band edges and the permittivity, and pydefect 0.10.1 for the correction", "known_error": "Twenty-nine levels of Ti to Cu, nearly all in tetrahedral semiconductors, were 0.2 eV from measured ones on average, but both in gaps of over 3.5 eV were 0.8 too high; formation energies were 0.5 eV off for Schottky and Frenkel pairs, nearly all in halides, and a like calculation of neutral oxygen vacancies was 0.8 eV off."}, "notes": ["Charges from +2 to −4 were calculated, in a supercell of 50 atoms whose images lie 12.3 Å apart. There, at one mean-value k-point, away from Γ, VASP relaxed 36 defect structures with PBEsol, and then, with r²SCAN+rVV10, the best at each charge that the defect held. A relaxation stops, often at its first step in the second functional, once it is predicted to gain under 4 meV more in the first or 8 meV in the second, and that gain is counted. One that runs out of steps may have up to 50 meV left. The size correction (after Kumagai and Oba) uses a static permittivity of 7.2 to 16.5 by axis."], "caution": "Some of these results are doubtful; see the notes after them.", "values": {"host_band_gap_eV": 1.57, "stable_charges": [1, 0, -1, -2], "transition_levels": [{"charges": "+1/0", "above_valence_band_eV": 0.05, "below_conduction_band_eV": 1.53}, {"charges": "0/-1", "above_valence_band_eV": 0.97, "below_conduction_band_eV": 0.6}, {"charges": "-1/-2", "above_valence_band_eV": 1.46, "below_conduction_band_eV": 0.12}], "formation_energy_with_fermi_level_at_valence_band_top_eV": {"+2": 1.82, "+1": 1.16, "0": 1.21, "-1": 2.18, "-2": 3.64}, "formation_energy_with_fermi_level_in_mid_gap_eV": 1.21, "growth_for_these_energies": {"favours_the_defect": "most", "chemical_potentials_from_elements_at_0_K_eV": {"Ni": -0.37, "Ge": -0.2}, "in_equilibrium_with": ["solid KAs from the Materials Project", "solid NiGe from the Materials Project"]}, "unpaired_electrons": {"+1": 1, "0": 0, "-1": 1, "-2": 2}, "capture_of_a_carrier": {"charge_before": -1, "captures": "hole", "zero_phonon_line_eV": 0.97, "relaxation_energy_eV": 0.28, "mean_phonon_energy_meV": 18, "huang_rhys_factor": 15.8, "classical_barrier_to_nonradiative_capture_eV": 0.43, "emission_peak_if_radiative_eV": 0.69, "emission_width_at_300_K_eV": 0.29}}, "structure": {"cell": {"a": 6.957, "b": 13.291, "c": 6.528}, "sites": [["K", "8j", 0.1662, 0.3575, 0], ["Ge", "4a", 0, 0, 0.25], ["As", "8j", 0.1736, 0.1039, 0]], "relaxed_in": "r²SCAN+rVV10", "starting_structure": "a measured one from the Crystallography Open Database"}, "ground_state": {"method": "r²SCAN+rVV10", "program": "our DFT code", "energy_above_hull_meV_per_atom": 0, "magnetic_order": "none"}, "notes_on_the_results": {"notes": ["Aligned by the mean electrostatic potential, HSE06's valence-band top lies 0.23 eV below r²SCAN+rVV10's, and its conduction-band bottom 0.26 eV above r²SCAN+rVV10's, whose gap is 1.09 eV with the supercell's settings. Unless it is said below, a deep level stays put while those edges move, so its depth changes by that edge's shift.", "At a charge of −2, with two unpaired electrons and 73% of the atoms' spin on one Ni, it has 4 As at 2.45 to 2.48 Å, where Ge had 4 As at 2.46 Å. At a charge of −1, with one unpaired electron and 69% of the atoms' spin on one Ni, it has 4 As at 2.35 Å, where Ge had 4 As at 2.46 Å. At a charge of 0, it has 4 As at 2.29 Å, where Ge had 4 As at 2.46 Å. At a charge of +1, with one unpaired electron and 39% of the atoms' spin on one Ni, it has 4 As at 2.29 Å, where Ge had 4 As at 2.46 Å.", "At a charge of −1 the defect can capture a hole from the valence-band top, which frees 0.97 eV. The atoms then move, by 3.3 amu^½ Å in mass-weighted distance, and give 0.28 eV to phonons, so the emission peaks at 0.69 eV. Of that relaxation, 0.11 eV is the correction for the cell's size, mostly for the ions' polarisation beyond it. The motion and its forces are only those within the cell. By the forces that set off that motion, the phonons' mean energy is 18 meV, and so the Huang–Rhys factor is 16. That makes the band 0.16 eV wide at half its height in the cold, and 0.29 eV at 300 K. The two states' parabolas cross 0.43 eV up, which is the classical barrier to capture without light. Any error in HSE06's gap passes into these energies. Stiff modes rule the phonons' mean energy, so the Huang–Rhys factor is a lower bound. This isn't the light of a transition within Ni's own d or f shells, which wasn't calculated. In our tests in GaN, this method's emission peaks were 0.15 to 0.9 eV too low.", "Where Ni has a partly filled d or f shell, its levels are less sure, since r²SCAN misplaces such a shell. That near the conduction-band bottom, and at so high a charge, (−1/−2) may not lie in the gap at all, given the error of the correction for the cell's size.", "At a charge of +2, where it isn't stable, the last carriers may be the band's own, which only so small a cell holds near the defect. The level (+1/0) lies inside r²SCAN's own valence band, and would leave the gap if it moved with that edge to HSE06's. The level (−1/−2) lies inside r²SCAN's own conduction band, and would leave the gap if it moved with that edge to HSE06's. The level (+1/0) lies so near the valence-band top that the charge +1 may not be stable. Only the nearest neighbours are listed, so longer bonds may be left out.", "The remaining notes are on the crystal's structure and ground state.", "At its size, the gap in r²SCAN+rVV10 is typically 20 to 40% too narrow, by our tests, and can be under half the real one."]}, "run_times": {"this_property": ["Our DFT code, r²SCAN single point, 2 runs (10 atoms): 6 s (32 k-points) and 16 s (128 k-points) on 4 vCPUs (AMD EPYC).", "Our DFT code, r²SCAN single point with band energies, 3 runs (10 atoms, 32 k-points): from 12 s (bands at 17 k-points) to 22 s (bands at 61 k-points) on 4 vCPUs (AMD EPYC), summing to 46 s.", "Our DFT code, HSE06 single point with band energies (10 atoms, 48 k-points, bands at 2 k-points): 22 min on 16 vCPUs (Intel Xeon).", "Our DFT code, r²SCAN single point with band energies (10 atoms, 75 k-points, bands at 4 k-points): 14 s on 4 vCPUs (Intel Xeon).", "Our DFT code, r²SCAN DFPT Γ-point phonons, permittivity and Born charges with their ground state (10 atoms, 75 k-points, further k-points of its own for the field's response): 53 s on 16 vCPUs (Intel Xeon).", "pydefect, finite-size charge corrections, 41 runs: 1 to 3 s each on 4 vCPUs, summing to 86 s.", "Its runs, timed or not, include those on the perfect crystal, and any on an element, but not those behind its hull of competing phases."]}}